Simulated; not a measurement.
{"formula": "SrLaCoO4", "space_group": "I4mm", "property": "phonon spectrum", "method": {"name": "harmonic phonons by finite displacements in r²SCAN+U", "program": "The DFT code for the forces and phonopy 4.13 for the interpolation, with our own scripts for the force constants and sums", "known_error": "In our tests of r²SCAN on insulators without moments, the highest optical frequency at Γ, without any longitudinal shift, was typically 1.3% from the measured one (91 crystals) and the entropy at 298 K 1.2% (62), with nine in ten within about 6 and 4%, but one soft polar mode was 30% too low."}, "notes": ["The force constants are from frozen waves at 10 distinct wavevectors, on a superlattice that is at least 10 Å across.", "The LO–TO splitting is from Born charges and ε∞ found by perturbation theory with r²SCAN+U.", "The optical frequencies at Γ are without the shift of the longitudinal modes.", "The sums over the modes are given whether or not the crystal survives to each temperature, and leave out anharmonicity and thermal expansion.", "An instability between the calculated wavevectors could be missed, as could a weak one to a uniform strain.", "The Debye temperature is that of a Debye spectrum with the same mean frequency, and can lie far from the usual one, which rests on the sound waves.", "The dispersion's lines are in the reciprocal axes of the conventional cell, and run from Γ up to the wave that doubles the primitive cell. A point with * is interpolated, which is least sure for the lowest branches, and can make a real mode imaginary. At ζ = 0 the longitudinal modes have their shift for that direction.", "Wavevectors q are in the reciprocal axes of the conventional cell.", "The remaining notes are on the crystal's structure and ground state.", "In a compound of low-spin Fe, Co or Ni without moments, the gap in r²SCAN+U can be too wide as well as too narrow."], "structure": {"cell": {"a": 3.801, "c": 12.308}, "sites": [["Sr", "2a", 0, 0, 0], ["La", "2a", 0, 0, 0.2797], ["Co", "2a", 0, 0, 0.6352], ["O", "2a", 0, 0, 0.4755], ["O", "2a", 0, 0, 0.7988], ["O", "4b", 0, 0.5, 0.1455]], "relaxed_in": "r²SCAN+U (U = 2.3 eV on Co)", "starting_structure": "a calculated one from the Materials Project"}, "values": {"has_imaginary_modes": false, "highest_frequency_cm-1": 749, "optical_frequencies_at_gamma_cm-1": [119, 119, 170, 170, 214, 232, 278, 278, 305, 305, 326, 361, 364, 364, 464, 509, 575, 575], "highest_longitudinal_frequency_at_gamma_cm-1": 691, "frequencies_at_zone_boundary_cm-1": {"q = (0, 0, 1)": [74, 74, 100, 100, 148, 169, 169, 189, 213, 258, 258, 316, 316, 325, 366, 366, 427, 513, 574, 574, 583], "q = (1/2, 0, 1/2)": [91, 116, 121, 139, 173, 189, 202, 212, 254, 290, 301, 322, 338, 360, 373, 405, 436, 476, 519, 575, 715], "q = (1/2, 1/2, 0)": [113, 118, 143, 152, 158, 164, 181, 193, 241, 263, 299, 301, 373, 382, 418, 432, 433, 439, 502, 649, 749]}, "dispersion_cm-1": {"(ζ, 0, 0)": {"ζ = 0": [0, 0, 0, 119, 121, 170, 213, 214, 232, 278, 280, 305, 306, 326, 361, 364, 440, 464, 509, 575, 691], "ζ = 1/4*": [68, 77, 117, 129, 137, 187, 195, 213, 257, 272, 287, 314, 324, 348, 370, 372, 441, 462, 514, 583, 720], "ζ = 1/2": [91, 114, 116, 153, 168, 188, 202, 208, 253, 291, 308, 322, 340, 357, 373, 399, 448, 465, 520, 575, 715], "ζ = 3/4*": [88, 95, 108, 132, 173, 188, 191, 196, 236, 256, 272, 321, 329, 345, 375, 401, 422, 479, 526, 586, 695], "ζ = 1": [74, 74, 100, 100, 148, 169, 169, 189, 213, 258, 258, 316, 316, 325, 366, 366, 427, 513, 574, 574, 583]}, "(ζ, ζ, 0)": {"ζ = 0": [0, 0, 0, 119, 121, 170, 213, 214, 232, 278, 280, 305, 306, 326, 361, 364, 440, 464, 509, 575, 691], "ζ = 1/8*": [53, 64, 94, 120, 126, 186, 200, 215, 250, 262, 287, 299, 323, 342, 365, 368, 444, 462, 512, 595, 705], "ζ = 1/4": [101, 103, 119, 137, 148, 191, 216, 218, 245, 269, 273, 294, 358, 362, 379, 387, 445, 452, 514, 633, 731], "ζ = 3/8*": [116, 119, 131, 145, 158, 188, 201, 203, 240, 256, 288, 302, 375, 377, 411, 416, 430, 442, 508, 649, 747], "ζ = 1/2": [113, 118, 143, 152, 158, 164, 181, 193, 241, 263, 299, 301, 373, 382, 418, 432, 433, 439, 502, 649, 749]}, "(0, 0, ζ)": {"ζ = 0": [0, 0, 0, 119, 119, 170, 170, 225, 234, 278, 278, 305, 305, 326, 364, 364, 456, 494, 575, 575, 595], "ζ = 1/4*": [24, 24, 46, 117, 117, 170, 170, 222, 231, 274, 274, 307, 307, 325, 364, 364, 451, 497, 574, 574, 593], "ζ = 1/2": [46, 46, 89, 113, 113, 169, 169, 215, 223, 266, 266, 312, 312, 325, 365, 365, 441, 504, 574, 574, 589], "ζ = 3/4*": [65, 65, 106, 106, 127, 169, 169, 202, 215, 260, 260, 315, 315, 325, 366, 366, 431, 510, 574, 574, 585], "ζ = 1": [74, 74, 100, 100, 148, 169, 169, 189, 213, 258, 258, 316, 316, 325, 366, 366, 427, 513, 574, 574, 583]}}, "density_of_states": {"bin_width_cm-1": 40, "percent_of_modes": [0, 1, 10, 9, 10, 10, 7, 10, 5, 11, 7, 5, 4, 1, 2, 2, 1, 1, 3]}, "mean_frequency_cm-1": 312, "mean_frequency_by_element_cm-1": {"Sr": 156, "La": 143, "Co": 320, "O": 391}, "debye_temperature_of_the_mean_frequency_K": 598, "widest_gap_cm-1": 0, "zero_point_energy_meV_per_atom": 58.0, "vibrational_free_energy_meV_per_atom": {"50 K": 58, "100 K": 56, "200 K": 46, "298 K": 28, "600 K": -65, "1000 K": -245}, "vibrational_entropy_J_per_K_mol_atoms": {"50 K": 1.1, "100 K": 5.0, "200 K": 13.9, "298 K": 21.3, "600 K": 36.8, "1000 K": 49.1}, "isochoric_heat_capacity_J_per_K_mol_atoms": {"50 K": 2.9, "100 K": 8.8, "200 K": 16.7, "298 K": 20.3, "600 K": 23.6, "1000 K": 24.4}, "isochoric_specific_heat_at_298_K_J_per_g_K": 0.406, "mean_on_site_force_constant_N_per_m": {"Sr": 139, "La": 202, "Co": 410, "O": 166}, "rms_displacement_along_one_axis_at_298_K_Å": {"Sr": 0.069, "La": 0.063, "Co": 0.052, "O": 0.08}, "rms_displacement_along_one_axis_at_0_K_Å": {"Sr": 0.037, "La": 0.031, "Co": 0.033, "O": 0.057}, "rms_displacement_by_axis_at_298_K_Å": {"Sr": {"c": 0.061, "perpendicular to c": 0.072}, "La": {"c": 0.057, "perpendicular to c": 0.066}, "Co": {"c": 0.058, "perpendicular to c": 0.049}, "O": {"c": 0.079, "perpendicular to c": 0.08}}}, "ground_state": {"method": "r²SCAN+U", "program": "dft", "energy_above_hull_meV_per_atom": 6, "magnetic_order": "none"}, "notes_on_the_results": {"notes": ["The zone's boundary is listed only where a wave doubles the cell. The softest mode there has 59% of its kinetic energy on La, 15% on Co, 15% on O and 11% on Sr, and moves the atoms mostly perpendicular to c. La moves furthest.", "The spectrum has no gap wider than 6 cm⁻¹.", "The remaining notes are on the crystal's structure and ground state.", "The crystal lies 6 meV per atom above another structure of this formula, one from our own calculations in space group C2/m."]}, "run_times": {"this_property": ["r²SCAN+U single point, 27 runs: from 11 s (7 atoms, 256 k-points) to 45 s (14 atoms, 128 k-points) on 4 vCPUs (AMD EPYC), summing to 14 min.", "r²SCAN+U single point, 57 runs: from 10 s (14 atoms, 128 k-points) to 27 s (28 atoms, 64 k-points) on 16 vCPUs (AMD EPYC), summing to 19 min.", "r²SCAN+U DFPT permittivity and Born charges with their ground state (7 atoms, 147 k-points, further k-points of its own for the field's response): 41 s on 4 vCPUs (AMD EPYC).", "phonopy, phonon spectrum and thermal properties from given force constants (7 atoms): 3 s on 4 vCPUs (AMD EPYC).", "phonopy, phonon density of states from given force constants (7 atoms): 3 s on 4 vCPUs (AMD EPYC).", "phonopy, phonon dispersion from given force constants (7 atoms): 2 s on 4 vCPUs (AMD EPYC).", "Together these used 6.0 vCPU-hours."]}}